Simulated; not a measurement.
{"formula": "Mg2Cu", "space_group": "I4/mcm", "property": "Bader charges", "method": {"name": "r²SCAN, with Bader's analysis of the density", "program": "our DFT code", "known_error": "In our tests on over 100 crystals, our DFT code's and VASP's mean charges of an element differed by 0.01 e in the median, and by about 0.3 e at most, in perchlorates, where our DFT code's match a calculation with all the electrons."}, "notes": ["A Bader charge is not an oxidation state: in a salt it's usually smaller, and in an alloy it also counts how the atoms share the space.", "Our own script averages the atoms' charges, and gives any maximum of the density on a bond between two like atoms of a non-metal or metalloid to those atoms.", "Electrons between the atoms, as in an electride, count as an atom's unless the density has a maximum there."], "structure": {"cell": {"a": 6.409, "c": 5.195}, "sites": [["Mg", "8h", 0.1685, 0.6685, 0], ["Cu", "4a", 0, 0, 0.25]], "relaxed_in": "r²SCAN", "starting_structure": "a calculated one from the Materials Project"}, "values": {"mean_charges_e": {"Mg": 1.28, "Cu": -2.56}, "mean_basin_volumes_Å3": {"Mg": 9.3, "Cu": 34.7}}, "ground_state": {"method": "r²SCAN", "program": "our DFT code", "energy_above_hull_meV_per_atom": 8, "magnetic_order": "none"}, "notes_on_the_results": {"notes": ["The remaining notes are on the crystal's structure and ground state.", "The crystal lies 8 meV per atom above another structure of this formula, a measured one (COD 1525235) in space group Fddd."]}, "run_times": {"this_property": ["Our DFT code, r²SCAN single point with Bader charges (6 atoms, 864 k-points): 11 s on 4 vCPUs (AMD EPYC)."]}}